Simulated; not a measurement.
{"formula": "La2YSi2", "space_group": "P4/mbm", "property": "optical response and colour of a metal", "method": {"name": "r²SCAN", "program": "dft", "known_error": "In our tests on 21 metals, its reflectance near 633 nm missed the measured one by 4 percentage points in the median, but by 19 to 28 in copper, TiN and AuAl₂, and in an earlier test by 38 in VN."}, "notes": ["The spectrum is that of independent particles, without local fields or spin–orbit coupling. The free electrons' damping isn't calculated, but taken as 0.1 eV. The transitions between bands are smeared by 0.1 eV, and their lifetimes, which would smooth peaks and dips, are left out.", "A reflectance is a flat surface's at normal incidence, and the colour is that of its mirror reflection in daylight. They and ε are means over polarisations. The film is free-standing and has that mean ε, and the sunlight is AM1.5G. The sphere is far smaller than the wavelength, and a value for a range is a mean over photon energy.", "These are the figures of the magnetic order that is given, and can change much with that order. The plasma energy and colour can be far off if the moments are false. r²SCAN misplaces the f levels of La, so the transitions from or to them are unreliable.", "The lowest plasmon is taken as the first energy at which ε₁ rises through zero with an ε₂ under 2, or under 5 if that zero is sharp. The strongest peak of energy loss can lie far higher. Over 8 eV ε₁ often grazes zero, so the plasmon can be many eV wide, and another zero could have counted. Its energy hasn't been tested against measurement.", "The remaining notes are on the crystal's structure and ground state.", "r²SCAN can give a metal moments that are too large, or that the real one lacks, and can choose the wrong order."], "caution": "The crystal's structure or ground state is in some doubt; see the notes after the results.", "structure": {"cell": {"a": 8.099, "c": 4.211}, "sites": [["La", "4g", 0.1391, 0.6391, 0], ["Y", "2b", 0, 0, 0.5], ["Si", "4h", 0.3337, 0.8337, 0.5]], "relaxed_in": "r²SCAN", "starting_structure": "a calculated one from the Alexandria database"}, "values": {"unscreened_plasma_energy_of_free_electrons_eV": 1.57, "least_unscreened_plasma_energy_over_polarisations_eV": 1.5, "polarisation_of_plasmon_and_onset": "along c", "lowest_plasmon_eV": 13.48, "interband_onset_eV": null, "reflectance_percent": {"450 nm": 51, "550 nm": 51, "633 nm": 51, "650 nm": 51}, "permittivity_at_633_nm": {"ε1": 4.3, "ε2": 20}, "interband_ε2": {"0.5 eV": 24, "0.75 eV": 26, "1 eV": 25, "1.25 eV": 25, "1.5 eV": 25, "2 eV": 20, "3 eV": 13, "5 eV": 6.3}, "colour_CIELAB": {"L*": 77, "a*": 0, "b*": 0, "C*": 0}, "sunlight_absorbed_by_an_opaque_piece_percent": 48, "daylight_through_a_10_nm_film_percent": 24, "width_of_hyperbolic_range_eV": 0.0, "absorption_of_a_small_sphere_in_water_um2_per_um3": {"400 to 700 nm": 15, "700 to 1350 nm": 4.4}, "mean_interband_ε2_from_800_to_2500_nm": 25}, "ground_state": {"method": "r²SCAN", "program": "dft", "energy_above_hull_meV_per_atom": 42, "magnetic_order": "ferromagnetic", "kind_of_order_is_decided_in_this_method": false}, "notes_on_the_results": {"notes": ["The free electrons' plasma energy is 1.57 eV (1.5 across c and 1.7 along c). The plasmon is given for light polarised along c, where the crystal conducts best. That polarisation's ε₁ first rises through zero at 0.24 eV, but with an ε₂ of 39 that is too damped to count as a plasmon. The lowest zero that is sharp, or has little loss, is the plasmon at 13.48 eV.", "Up to 8 eV, the mean ε₂ of the transitions between bands has local peaks of 26 at 0.9 eV and 7.7 at 5.9 eV. For light polarised along c, the ε₂ of the transitions between bands is already over 1 at 0.3 eV, the lowest energy that is looked at, so no onset is given. A clear window, in which it stays under 1 just above the plasmon, is looked for only where the plasmon lies under 5 eV.", "At 633 nm, by axis, ε is 8.1 + 19i across c and −3.4 + 21i along c. Depending on the polarisation, it reflects 48% across c and 58% along c, a contrast of 10 points.", "The absorption of a small sphere of it in water has no strong, clear peak between 0.5 and 5 eV, but rises to 58 μm² per μm³ by 5 eV. The sphere's plasmon needs ε₁ near −3.5 and a small ε₂.", "From 1.76 eV to 2.57 eV, ε₁ is negative for one polarisation and positive for another, and that is the widest of several such stretches. But to count as hyperbolic it has to be larger in size than ε₂ in both, and no such range is 0.05 eV wide. Within that stretch it comes nearest at 2.08 eV, where ε is 6.8 + 20i across c and −3.3 + 18i along c.", "The remaining notes are on the crystal's structure and ground state.", "The crystal lies 42 meV per atom above another structure of this formula, one built by analogy with a form of La₂GdSi₂, in space group P4/mbm too but with its atoms arranged differently.", "The magnetic order is undecided, since the lowest states are too close to rank with confidence."]}, "run_times": {"this_property": ["r²SCAN single point with independent-particle optics (10 atoms, 288 k-points, 72-point k-mesh for the optics, 178 bands, k·p interpolation between the k-points, spin-polarised): 6.3 min on 4 vCPUs (Intel Xeon)."]}}